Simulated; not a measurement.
{"formula": "Ac3Ni2ScO9", "space_group": "P-3m1", "property": "orbital make-up of the electronic states", "method": {"name": "r²SCAN+U (U = 2.4 eV on Ni), with Löwdin's projections of the states", "program": "our DFT code", "known_error": "In our tests on eleven compounds of Cr to Ni, VASP's U, which acts on other orbitals than our DFT code's, gave the d states 1 to 9 points more of the valence edge, in one made the lowest empty state another band's, and moved the d states' centre up by up to 0.4 eV and the anion's p down by up to 0.6 in the five where those were compared, while another choice of orbitals often changes a share by 10 to 60% of itself."}, "notes": ["Our DFT code projects the states on free atoms' orbitals, made orthogonal by Löwdin's method, and our own script averages over energy, so counts and shares are approximate.", "A shell's centre is the mean energy of the middle 80% of its filled states, over all its element's atoms, and its marks are the means around their 10% and 90% points. Its count includes its share of the bonds, so a formally empty shell has one too.", "What a shell has below the lowest energy that is counted, as in the 2s bands of N, O and F, is left out, so its count can be short.", "Energies are from the Fermi level, and states are counted down to −12 eV. A shell may have gaps between its marks, so its centre is a mean and needn't be a level. Weight in a distant band can pull a mark far out, and the centre too.", "The U lowers the filled states of the shell that it acts on and raises the empty ones, so these figures depend on its size.", "Densities of states are of both spins, and are converged to about 5%, except beside narrow peaks and in dips. Those at the Fermi level are averaged over about 0.1 eV, so beside a steep edge they take in its tail.", "The rest of the states lies in shells that aren't named, such as most elements' outer s, or in no orbital, as between the atoms. Most metals' empty p shells aren't projected on, so their neighbours' counts and shares take in part of that weight.", "The d shells of Sc and Ac are wide enough to take in part of the neighbours' states, so their weight in the filled states and at the Fermi level can be too high.", "The f shell of Ac is empty in the free atom, so its count is mixed in from other states, and its weight in the filled states and at the Fermi level depends much on the projection.", "The values leave out spin–orbit coupling.", "The remaining notes are on the crystal's structure and ground state.", "r²SCAN+U can choose the wrong magnetic order, or give one to a crystal that really has none."], "caution": "The crystal's structure or ground state is in some doubt; see the notes after the results.", "values": {"filled_shells": {"Ni 3d": {"electrons_per_atom": 8.0, "centre_eV": -3.54, "lower_mark_eV": -5.5, "upper_mark_eV": -1.2}, "Sc 3d": {"electrons_per_atom": 1.2, "centre_eV": -3.31, "lower_mark_eV": -5.0, "upper_mark_eV": -1.5}, "Ac 6d": {"electrons_per_atom": 1.0, "centre_eV": -3.09, "lower_mark_eV": -5.0, "upper_mark_eV": -1.4}, "Ac 5f": {"electrons_per_atom": 0.4, "centre_eV": -2.7, "lower_mark_eV": -5.2, "upper_mark_eV": -1.2}, "O 2p": {"electrons_per_atom": 4.8, "centre_eV": -2.67, "lower_mark_eV": -5.0, "upper_mark_eV": -1.1}}, "states_at_the_fermi_level_per_eV_per_atom": 0.052, "mean_states_per_eV_per_atom_in_ranges_from_the_fermi_level": {"−1.5 to 0 eV": 0.65, "−0.3 to 0 eV": 0.15, "0 to 0.3 eV": 0.041, "0 to 1.5 eV": 0.089}, "shares_at_the_fermi_level_percent": {"O 2p": 64, "Ni 3d": 28, "Sc 3d": 2, "the rest": 5}, "states_at_the_fermi_level_per_eV_per_atom_of_its_element": {"Ni 3d": 0.11, "Sc 3d": 0.017, "Ac 6d": 0.001, "Ac 5f": 0.001, "O 2p": 0.056}}, "structure": {"cell": {"a": 5.6, "c": 6.865}, "sites": [["Ni", "2d", "1/3", "2/3", 0.3349], ["Sc", "1a", 0, 0, 0], ["Ac", "1b", 0, 0, 0.5], ["Ac", "2d", "1/3", "2/3", 0.8242], ["O", "3f", 0.5, 0, 0.5], ["O", "6i", 0.1706, 0.8294, 0.174]], "relaxed_in": "r²SCAN+U (U = 2.4 eV on Ni)", "starting_structure": "a calculated one from the Alexandria database"}, "ground_state": {"method": "r²SCAN+U", "program": "our DFT code", "energy_above_hull_meV_per_atom": 25, "magnetic_order": "ferromagnetic"}, "notes_on_the_results": {"notes": ["Within 1.5 eV of the Fermi level the density of states, per eV and atom and averaged over about 0.1 eV, is highest (1.54) at −1.20 eV. It stays above half of that from −2.28 to −0.93 eV, which reaches beyond those 1.5 eV. Within 1.5 eV of the Fermi level it is lowest (0.001) at the upper end of that range.", "The remaining notes are on the crystal's structure and ground state.", "The Ni ions lie on a symmetry axis and, by a rough count from the net moment, may have their d level partly filled, and no run started from a Jahn–Teller distortion that alternates from ion to ion. So r²SCAN+U could have missed a gap that needs such a distortion, or an order of the orbitals or charges.", "The electrons with a U may settle in several states, and this is the lowest that a search found in this cell.", "The crystal comes out as a metal with its U, which suits insulators: a U favours moments, and an order of charges or orbitals that would open a gap can be missed."]}, "run_times": {"this_property": ["Our DFT code, r²SCAN+U single point with density of states (15 atoms, 320 k-points, 1,960-point k-mesh for the density of states, spin-polarised): 2.5 min on 16 vCPUs (Intel Xeon)."]}}